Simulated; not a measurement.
{"formula": "NaHf2(AsO4)3", "space_group": "R-3c", "property": "orbital make-up of the electronic states", "method": {"name": "r²SCAN, with Löwdin's projections of the states", "program": "our DFT code", "known_error": "In our tests on 61 crystals, our DFT code and VASP agreed within 0.05 eV on a centre and 1 point on a share nine times in ten, but another choice of orbitals often changes a share by 10 to 60% of itself, and typically moves a centre by 0.1 eV, or by 0.3 for an early metal's d and 0.7 for a metal's p."}, "notes": ["Our DFT code projects the states on free atoms' orbitals, made orthogonal by Löwdin's method, and our own script averages over energy, so counts and shares are approximate.", "A shell's centre is the mean energy of the middle 80% of its filled states, over all its element's atoms, and its marks are the means around their 10% and 90% points. Its count includes its share of the bonds, so a formally empty shell has one too.", "What a shell has below the lowest energy that is counted, as in the 2s bands of N, O and F, is left out, so its count can be short.", "Energies are from the valence-band top, and states are counted down to −12 eV, or −17 for As 4s. A shell may have gaps between its marks, so its centre is a mean and needn't be a level. Weight in a distant band can pull a mark far out, and the centre too.", "The shares of the highest filled and the lowest empty state are means over any states that are degenerate with them. Those within 0.3 eV can differ, since a flatter band nearby can outweigh that state.", "The rest of the states lies in shells that aren't named, such as most elements' outer s, or in no orbital, as between the atoms. At the lowest empty state it is so large that the named shells are a poor description. Most metals' empty p shells aren't projected on, so their neighbours' counts and shares take in part of that weight.", "These states are calculated without spin–orbit coupling, which would split Hf 5d.", "The remaining notes are on the crystal's structure and ground state.", "The gap in r²SCAN is typically 20 to 30% too narrow, by our tests."], "structure": {"cell": {"a": 9.168, "c": 22.932}, "sites": [["Na", "6b", 0, 0, 0], ["Hf", "12c", 0, 0, 0.1426], ["As", "18e", 0.2909, 0, 0.25], ["O", "36f", 0.0111, 0.1923, 0.1902], ["O", "36f", 0.0227, 0.1838, 0.9166]], "relaxed_in": "r²SCAN", "starting_structure": "a calculated one from the Materials Cloud three-dimensional crystals database, as copied in the data set Massive Atomic Diversity"}, "values": {"filled_shells": {"Hf 5d": {"electrons_per_atom": 1.7, "centre_eV": -3.39, "lower_mark_eV": -6.7, "upper_mark_eV": -1.5}, "As 4s": {"electrons_per_atom": 0.5, "centre_eV": -8.38, "lower_mark_eV": -8.9, "upper_mark_eV": -7.8}, "As 4p": {"electrons_per_atom": 1.1, "centre_eV": -4.68, "lower_mark_eV": -5.6, "upper_mark_eV": -2.4}, "O 2p": {"electrons_per_atom": 5.0, "centre_eV": -2.24, "lower_mark_eV": -5.7, "upper_mark_eV": -0.5}}, "shares_within_0.3_eV_of_the_valence_band_top_percent": {"O 2p": 99, "the rest": 1}, "shares_within_0.3_eV_of_the_conduction_band_bottom_percent": {"Hf 5d": 24, "As 4s": 22, "O 2p": 15, "As 4p": 1, "the rest": 38}, "shares_of_the_highest_filled_state_percent": {"O 2p": 99, "the rest": 1}, "shares_of_the_lowest_empty_state_percent": {"As 4s": 20, "O 2p": 11, "the rest": 69}}, "ground_state": {"method": "r²SCAN", "program": "our DFT code", "energy_above_hull_meV_per_atom": 0, "magnetic_order": "none"}, "run_times": {"this_property": ["Our DFT code, r²SCAN single point with density of states (36 atoms, 4×4×4 k-mesh, 8×8×8 k-mesh for the density of states): 61 s on 16 vCPUs (AMD EPYC)."]}}